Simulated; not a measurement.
{"formula": "Zr2Ir", "space_group": "I4/mcm", "property": "orbital make-up of the electronic states", "method": {"name": "r²SCAN, with Löwdin's projections of the states", "program": "our DFT code", "known_error": "In our tests on 61 crystals, our DFT code and VASP agreed within 0.05 eV on a centre and 1 point on a share nine times in ten, but another choice of orbitals often changes a share by 10 to 60% of itself, and typically moves a centre by 0.1 eV, or by 0.3 for an early metal's d and 0.7 for a metal's p."}, "notes": ["Our DFT code projects the states on free atoms' orbitals, made orthogonal by Löwdin's method, and our own script averages over energy, so counts and shares are approximate.", "A shell's centre is the mean energy of the middle 80% of its filled states, over all its element's atoms, and its marks are the means around their 10% and 90% points. Its count includes its share of the bonds, so a formally empty shell has one too.", "Energies are from the Fermi level, and states are counted down to −12 eV, or −17 for Zr 4d. A shell may have gaps between its marks, so its centre is a mean and needn't be a level. Weight in a distant band can pull a mark far out, and the centre too.", "Densities of states are of both spins, and are converged to about 5%, except beside narrow peaks and in dips. Those at the Fermi level are averaged over about 0.1 eV, so beside a steep edge they take in its tail.", "The rest of the states lies in shells that aren't named, such as most elements' outer s, or in no orbital, as between the atoms. Most metals' empty p shells aren't projected on, so their neighbours' counts and shares take in part of that weight.", "These states are calculated without spin–orbit coupling, which would split Ir 5d.", "The remaining notes are on the crystal's structure and ground state.", "A real form can lie above another if it is made at high pressure or temperature. DFT can also misrank two forms, as r²SCAN puts rutile above anatase, and hcp Co above bcc."], "caution": "The crystal's structure or ground state is in some doubt; see the notes after the results.", "values": {"filled_shells": {"Zr 4d": {"electrons_per_atom": 3.0, "centre_eV": -2.06, "lower_mark_eV": -4.5, "upper_mark_eV": -0.3}, "Ir 5d": {"electrons_per_atom": 7.9, "centre_eV": -3.46, "lower_mark_eV": -4.7, "upper_mark_eV": -1.9}}, "states_at_the_fermi_level_per_eV_per_atom": 0.97, "mean_states_per_eV_per_atom_in_ranges_from_the_fermi_level": {"−1.5 to 0 eV": 0.83, "−0.3 to 0 eV": 0.81, "0 to 0.3 eV": 1.15, "0 to 1.5 eV": 0.98}, "shares_at_the_fermi_level_percent": {"Zr 4d": 74, "Ir 5d": 13, "the rest": 13}, "states_at_the_fermi_level_per_eV_per_atom_of_its_element": {"Zr 4d": 1.08, "Ir 5d": 0.38}}, "structure": {"cell": {"a": 6.501, "c": 5.779}, "sites": [["Zr", "8h", 0.1735, 0.6735, 0], ["Ir", "4a", 0, 0, 0.25]], "relaxed_in": "r²SCAN", "starting_structure": "a calculated one from the Materials Project"}, "ground_state": {"method": "r²SCAN", "program": "our DFT code", "energy_above_hull_meV_per_atom": 33, "magnetic_order": "none"}, "notes_on_the_results": {"notes": ["Within 1.5 eV of the Fermi level the density of states, per eV and atom and averaged over about 0.1 eV, is highest (1.46) at −0.70 eV. It stays above half of that from −0.93 to −0.33 eV. Within 1.5 eV of the Fermi level it is lowest (0.45) at −1.40 eV.", "The remaining notes are on the crystal's structure and ground state.", "The crystal lies 33 meV per atom above another structure of this formula, one from Alexandria in space group Pnma."]}, "run_times": {"this_property": ["Our DFT code, r²SCAN single point with density of states (6 atoms, 8×8×8 k-mesh, 15×15×15 k-mesh for the density of states): 7 s on 16 vCPUs (AMD EPYC)."]}}